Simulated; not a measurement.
{"formula": "AgMg2AlS4", "space_group": "I-42m", "property": "vacancy", "of": {"defect": "S vacancy", "charge": 0}, "method": {"name": "r²SCAN supercell, relaxed in a fixed cell", "program": "dft", "known_error": "In 25 pure metals the vacancy's energy was 0.3 eV from the measured one on average and up to 1.1 eV off, and five vacancies other than O's in compounds with a gap were 0.2 to 1.1 eV too low; no alloy or metallic compound was checked, and of magnetic compounds only two oxides, whose O vacancies were 0.3 and 0.9 eV too high."}, "notes": ["It is in a supercell of 64 atoms that repeats every 11.4 Å.", "In the compound the chemical potential of S is at most its element's, and wherever it is lower, the vacancy costs less by as much.", "Only the neutral defect was calculated, though in a crystal with a gap a charged one may cost less.", "The remaining notes are on the crystal's structure and ground state.", "r²SCAN puts Cu's and Ag's filled d levels too high, so such a compound's gap is typically 0.6 to 1.1 eV too narrow, and can close."], "values": {"formation_energy_with_its_atom_put_in_its_element_eV": 3.67, "the_same_with_no_atom_moved_eV": 4.73, "element_as": "orthorhombic S₈ (space group Fddd)", "change_of_net_moment_muB": 0.0}, "structure": {"cell": {"a": 5.718, "c": 10.754}, "sites": [["Ag", "2a", 0, 0, 0], ["Mg", "4d", 0, 0.5, 0.25], ["Al", "2b", 0, 0, 0.5], ["S", "8i", 0.2264, 0.2264, 0.3772]], "relaxed_in": "r²SCAN", "starting_structure": "a calculated one, made by putting other elements into a structure from the Materials Project or the Crystallography Open Database and relaxing it with the learned potential PET-OMat"}, "ground_state": {"method": "r²SCAN", "program": "dft", "energy_above_hull_meV_per_atom": 9, "magnetic_order": "none"}, "notes_on_the_results": {"notes": ["Relaxing moves the nearest atoms: 1 Al by 0.16 Å inwards; 2 Mg by 0.12 Å inwards; 1 Ag by 1.32 Å inwards. The distances that shorten by 0.4 Å or more, to under 3.6 Å, are 1 Ag–Al from 4.04 to 2.62 Å and 2 Ag–Mg from 3.92 to 2.95 Å.", "The crystal's gap in r²SCAN is 2.94 eV, and the vacancy leaves no level deep in it, and no free electrons or holes. Its filled levels lie in the valence band or near it, so any electrons that it frees lie that low, which doesn't rule out a deep donor.", "A learned potential (PET-OMat) gave DFT its first guess, and found no other low minimum by pushing the atoms around this vacancy. From the undistorted crystal, DFT reached the same energy."]}, "run_times": {"this_property": ["The learned potential PET-OMat, relaxations of a supercell with a vacancy (63 atoms, 1 defect position): 40 s on 16 vCPUs (AMD EPYC).", "r²SCAN relaxation in a fixed cell, 3 runs (9 k-points): from 25 s (63 atoms, 4 steps) to 50 s (63 atoms, 10 steps) on 16 vCPUs (AMD EPYC), summing to 1.7 min.", "r²SCAN single point, 6 runs (63 atoms): from 18 s (9 k-points) to 42 s (9 k-points, spin-polarised) on 16 vCPUs (AMD EPYC), summing to 3.0 min.", "r²SCAN single point, 2 runs (8 atoms): 6 s (72 k-points) and 8 s (128 k-points) on 4 vCPUs (AMD EPYC).", "Together these used 86 vCPU-minutes.", "Its runs, timed or not, include those on the perfect crystal, but not any shared ones behind its element's energy."]}}